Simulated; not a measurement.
{"formula": "LiMn(HPO4)2", "space_group": "P2_12_12", "property": "band gap", "method": {"name": "HSE06, without phonons or spin–orbit coupling", "program": "dft", "known_error": "In our tests on 44 magnetic insulators of 3d metals, HSE06 missed the measured gap, mostly an edge of absorption, by 0.7 eV on average, and was usually too wide."}, "notes": ["The least direct gap is taken within one spin.", "HSE06's band edges were sought on its k-mesh, at points where the ground state's bands lie at or near their edges, and where its own levels pointed to a narrower gap. So a place that symmetry doesn't fix is usually taken from those bands, and is only rough.", "Excitations within a partly filled d shell can absorb light far below this gap.", "Coordinates of k are in the reciprocal axes of the conventional cell.", "The remaining notes are on the crystal's structure and ground state.", "r²SCAN+U can choose the wrong magnetic order, or give one to a crystal that really has none."], "structure": {"cell": {"a": 6.891, "b": 7.784, "c": 5.245}, "sites": [["Li", "2a", 0, 0, 0.0654], ["Mn", "2b", 0, 0.5, 0.7651], ["H", "4c", 0.0005, 0.2028, 0.4474], ["P", "4c", 0.2175, 0.6444, 0.2674], ["O", "4c", 0.0544, 0.7867, 0.2691], ["O", "4c", 0.0784, 0.2202, 0.7307], ["O", "4c", 0.1921, 0.5359, 0.5073], ["O", "4c", 0.1986, 0.5404, 0.0198]], "relaxed_in": "r²SCAN+U (U = 1.7 eV on Mn)", "starting_structure": "a calculated one from the Materials Project"}, "values": {"band_gap_eV": 2.92, "gap_type": "indirect", "valence_top_at": "Γ", "conduction_bottom_at": "zone-boundary point k = (0, 0, 0.5)", "least_direct_gap_eV": 3.2, "least_direct_gap_at": "near k = (0, 0, 0.4)", "sizes_of_the_largest_moments_within_atomic_spheres_μB": {"Mn": 3.35}}, "ground_state": {"method": "r²SCAN+U", "program": "dft", "energy_above_hull_meV_per_atom": 9, "band_gap_eV": 1.35, "magnetic_order": "ferromagnetic"}, "notes_on_the_results": {"notes": ["Both edges belong to the majority spin.", "The remaining notes are on the crystal's structure and ground state.", "The gap depends on the magnetic order: on the k-points of the final runs in r²SCAN+U, an order with opposed spins at +6.9 meV per Mn has a gap about 0.5 eV wider than the given order's."]}, "run_times": {"this_property": ["HSE06 single point with band energies (28 atoms, 36 k-points, bands at 7 k-points, spin-polarised): 99 s on 16 vCPUs (Intel Xeon)."]}}